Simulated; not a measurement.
{"series": "Capture at the (+1/0) level of As on an anion's site, in several hosts", "what_changes": "the host", "about": "These values are gathered from the members' own records, and the series may have further members that aren't given here. A pair of members is compared in the methods that have both. The methods disagree on it if two put it in opposite orders, each by more than any stated margin, and it's otherwise too close to tell if one is within that margin. Signs are counted likewise. A percentage is null where the mean size is within the margin. Agreement between methods doesn't show that they're right.", "quantities": [{"quantity": "the level above the valence band, in eV", "methods_and_checks": ["DFT, in supercells of 120 to 224 sites, with the screened hybrid HSE06, r²SCAN with 1/ε∞ of exact exchange (DD-r²SCAN), the middle-range hybrid HISS and plain r²SCAN. Each has its own band edges and its own curves, along the line between the two charges' minima. A small v is a vacancy. HSE06's levels passed their lab check, missing 55 measured ones, mostly in Si, Ge and GaN, by 0.13 eV on average (10% of the gap), while HISS's and r²SCAN's failed it. HSE06's differences within a host missed by 0.14 eV, nearly their own mean size, its only three in oxides were about 0.4 eV too shallow, and no gate oxide or silicon nitride was checked."], "members": [{"member": "As_Se in zinc-blende ZnSe", "note": "Its own record has further notes. It's outside the gap in r²SCAN.", "HSE06": 0.2, "HISS": 0.4, "r²SCAN": -0.36}, {"member": "As_O in wurtzite ZnO", "HSE06": 1.35, "DD-r²SCAN": 1.76, "HISS": 1.82, "r²SCAN": 0.52}, {"member": "As_N in wurtzite GaN", "HSE06": 0.41, "DD-r²SCAN": 0.6, "r²SCAN": 0.06}, {"member": "As_O in monoclinic ZrO₂", "note": "It lies on site 2 of O's 2 kinds (3 Zr at a mean 2.09 Å in the crystal). 0 is never the stable charge. Its own record has further notes. In As_O(+1), As has left its site. In As_O(0), As has left its site.", "HSE06": 3.74, "DD-r²SCAN": 3.99, "HISS": 4.33, "r²SCAN": 2.82}, {"member": "As_N in wurtzite AlN", "HSE06": 1.24, "r²SCAN": 0.76}, {"member": "As_O in monoclinic HfO₂", "note": "Its own record has further notes. In As_O(+1), As has left its site.", "HSE06": 3.63, "DD-r²SCAN": 3.97, "HISS": 4.22, "r²SCAN": 2.74}, {"member": "As_O in α-quartz SiO₂", "note": "Its own record has further notes. ", "HSE06": 2.6, "DD-r²SCAN": 4.01, "HISS": 3.22, "r²SCAN": 1.65}, {"member": "As_O in α-Al₂O₃", "note": "Its own record has further notes.", "HSE06": 3.84, "DD-r²SCAN": 4.78, "HISS": 4.45, "r²SCAN": 2.91}]}, {"quantity": "the mean of the two charges' relaxation energies, in eV", "methods_and_checks": ["DFT, in supercells of 120 to 224 sites, with the screened hybrid HSE06, r²SCAN with 1/ε∞ of exact exchange (DD-r²SCAN), the middle-range hybrid HISS and plain r²SCAN. Each has its own band edges and its own curves, along the line between the two charges' minima. A small v is a vacancy. These missed their lab check: 20 in HSE06, mostly in GaN, were too large by 0.17 eV on average (53% of their mean), as an offset and not a factor, though changes within a host were good to 28%."], "members": [{"member": "As_Se in zinc-blende ZnSe", "note": "Its own record has further notes. r²SCAN's rests on an extended curve. In HSE06 and DD-r²SCAN the relaxation energy of As_Se(+1) is from a calculated point that the curves leave out, where the carrier has partly spread.", "HSE06": 1.38, "DD-r²SCAN": 1.41, "HISS": 1.58}, {"member": "As_O in wurtzite ZnO", "HSE06": 0.65, "HISS": 0.75, "r²SCAN": 0.51}, {"member": "As_N in wurtzite GaN", "note": "r²SCAN's rests on an extended curve.", "HSE06": 0.44, "DD-r²SCAN": 0.45, "HISS": 0.55, "r²SCAN": 0.3}, {"member": "As_O in monoclinic ZrO₂", "note": "It lies on site 2 of O's 2 kinds (3 Zr at a mean 2.09 Å in the crystal). 0 is never the stable charge. Its own record has further notes. In As_O(+1), As has left its site. In As_O(0), As has left its site.", "HSE06": 1.59, "DD-r²SCAN": 1.71, "HISS": 1.78, "r²SCAN": 1.49}, {"member": "As_N in wurtzite AlN", "HSE06": 0.78, "DD-r²SCAN": 0.84, "HISS": 0.89}, {"member": "As_O in monoclinic HfO₂", "note": "Its own record has further notes. In As_O(+1), As has left its site.", "DD-r²SCAN": 1.84, "HISS": 1.9}, {"member": "As_O in α-quartz SiO₂", "note": "Its own record has further notes. ", "HSE06": 1.57, "DD-r²SCAN": 1.78, "HISS": 1.73, "r²SCAN": 1.43}, {"member": "As_O in α-Al₂O₃", "note": "Its own record has further notes.", "DD-r²SCAN": 2.28, "HISS": 2.29, "r²SCAN": 1.97}]}, {"quantity": "the classical barrier to capturing an electron, in eV, where the level is in the gap and the curves give one under 2.5", "methods_and_checks": ["DFT, in supercells of 120 to 224 sites, with the screened hybrid HSE06, r²SCAN with 1/ε∞ of exact exchange (DD-r²SCAN), the middle-range hybrid HISS and plain r²SCAN. Each has its own band edges and its own curves, along the line between the two charges' minima. A small v is a vacancy. These missed their lab check: half of 16 in HSE06 were 0.12 to 2.3 eV where the measured activation energy is under 0.09, so a high one doesn't show that the real capture is slow."], "members": [{"member": "As_Se in zinc-blende ZnSe", "note": "Its own record has further notes. DD-r²SCAN's rests on an extended curve.", "HSE06": 0.0, "DD-r²SCAN": 0.0, "HISS": 0.0}, {"member": "As_O in wurtzite ZnO", "note": "HSE06's, DD-r²SCAN's, HISS's and r²SCAN's rest on an extended curve.", "r²SCAN": 0.02}, {"member": "As_N in wurtzite GaN"}, {"member": "As_O in monoclinic ZrO₂", "note": "It lies on site 2 of O's 2 kinds (3 Zr at a mean 2.09 Å in the crystal). 0 is never the stable charge. Its own record has further notes. In As_O(+1), As has left its site. In As_O(0), As has left its site. HSE06's, DD-r²SCAN's, HISS's and r²SCAN's rest on an extended curve.", "HSE06": 0.0, "DD-r²SCAN": 0.03, "HISS": 0.0, "r²SCAN": 0.01}, {"member": "As_N in wurtzite AlN", "note": "HSE06's is over 2.5."}, {"member": "As_O in monoclinic HfO₂", "note": "Its own record has further notes. In As_O(+1), As has left its site. HSE06's, DD-r²SCAN's, HISS's and r²SCAN's rest on an extended curve.", "HSE06": 0.03, "HISS": 0.05, "r²SCAN": 0.01}, {"member": "As_O in α-quartz SiO₂", "note": "Its own record has further notes. HSE06's and r²SCAN's rest on an extended curve."}, {"member": "As_O in α-Al₂O₃", "note": "Its own record has further notes."}]}, {"quantity": "the classical barrier to capturing a hole, in eV, where the level is in the gap and the curves give one under 2.5", "methods_and_checks": ["DFT, in supercells of 120 to 224 sites, with the screened hybrid HSE06, r²SCAN with 1/ε∞ of exact exchange (DD-r²SCAN), the middle-range hybrid HISS and plain r²SCAN. Each has its own band edges and its own curves, along the line between the two charges' minima. A small v is a vacancy. These missed their lab check: half of 16 in HSE06 were 0.12 to 2.3 eV where the measured activation energy is under 0.09, so a high one doesn't show that the real capture is slow."], "members": [{"member": "As_Se in zinc-blende ZnSe", "note": "Its own record has further notes. HSE06's and DD-r²SCAN's rest on an extended curve.", "DD-r²SCAN": 0.09}, {"member": "As_O in wurtzite ZnO", "note": "HSE06's, DD-r²SCAN's, HISS's and r²SCAN's rest on an extended curve.", "r²SCAN": 0.0}, {"member": "As_N in wurtzite GaN", "note": "DD-r²SCAN's and HISS's rest on an extended curve.", "HSE06": 0.0, "DD-r²SCAN": 0.03, "HISS": 0.01, "r²SCAN": 0.04}, {"member": "As_O in monoclinic ZrO₂", "note": "It lies on site 2 of O's 2 kinds (3 Zr at a mean 2.09 Å in the crystal). 0 is never the stable charge. Its own record has further notes. In As_O(+1), As has left its site. In As_O(0), As has left its site."}, {"member": "As_N in wurtzite AlN", "note": "HSE06's, DD-r²SCAN's, HISS's and r²SCAN's rest on an extended curve.", "r²SCAN": 0.01}, {"member": "As_O in monoclinic HfO₂", "note": "Its own record has further notes. In As_O(+1), As has left its site."}, {"member": "As_O in α-quartz SiO₂", "note": "Its own record has further notes. HSE06's is not found, as the level stops moving."}, {"member": "As_O in α-Al₂O₃", "note": "Its own record has further notes. HSE06's is not found, as the level stops moving."}]}]}